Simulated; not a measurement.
{"formula": "CsAuBr3", "space_group": "I4/mmm", "property": "relaxed structure and ground state", "method": {"name": "revPBE+D3", "program": "dft", "in_general": "The crystal is relaxed with density functional theory in a plane-wave PAW code, using revPBE+D3, with spin. That is revPBE, a GGA functional, with the D3(BJ) correction for dispersion forces. DFT starts from a learned potential's guess (PET-MAD or PET-OMat) where that lies near the starting structure, and from the starting structure too where the guess goes far. A few collinear magnetic orders are tried wherever a moment survives, and the relaxation keeps the starting symmetry unless such an order lowers it. All this is at 0 K, for perfectly ordered crystals, without zero-point energy, spin–orbit coupling or a Hubbard U."}, "values": {"volume_Å3_per_atom": 34.73, "density_g_per_cm3": 5.45, "formation_energy_eV_per_atom": -0.856, "band_gap_eV": 0.46, "least_direct_gap_eV": 0.49, "magnetic_order": "none"}, "structure": {"cell": {"a": 7.783, "c": 11.468}, "sites": [["Cs", "4d", 0, 0.5, 0.25], ["Au", "2a", 0, 0, 0], ["Au", "2b", 0, 0, 0.5], ["Br", "4e", 0, 0, 0.2147], ["Br", "8h", 0.2717, 0.2717, 0]], "relaxed_in": "revPBE+D3", "starting_structure": "a calculated one from the Materials Project", "before_relaxation": {"space_group": "I4/mmm", "cell": {"a": 7.81, "c": 11.461}, "sites": [["Cs", "4d", 0, 0.5, 0.25], ["Au", "2a", 0, 0, 0], ["Au", "2b", 0, 0, 0.5], ["Br", "4e", 0, 0, 0.2131], ["Br", "8h", 0.2746, 0.2746, 0]]}}, "notes_on_the_results": {"notes": ["Relaxed CsAuBr₃: space group I4/mmm, 10 atoms in the primitive cell, 34.73 Å³ per atom, 5.45 g/cm³", "Neighbours: Cs has 12 Br (4 at 3.91 and 8 at 3.98 Å) [CsBr₁₂ cuboctahedron]. Au1 has 6 Br (2 at 2.46 and 4 at 2.99 Å, the nearest two 180° apart). Au2 has 6 Br (4 at 2.51 and 2 at 3.27 Å) [AuBr₄ square]. Br1 has 2 Au at 2.46 and 3.27 Å (180° apart) and 4 Cs at 3.91 Å. Br2 has 2 Au at 2.51 and 2.99 Å (180° apart) and 4 Cs at 3.98 Å.", "Formation energy: −0.856 eV per atom, from bcc Cs (space group Im-3m), fcc Au (space group Fm-3m) and solid Br₂ (space group Cmce).", "Magnetism: no moments survive from a start with parallel spins.", "Band gap (revPBE+D3): 0.46 eV, indirect, from a point near k = (0.42, 0, 0.02) to a point near k = (0.49, 0, 0.08). At their nearest, the two edges' k-points lie 0.07 Å⁻¹ apart. The least direct gap is 0.49 eV, at a point near k = (0.46, 0, 0.04). Here k is in the reciprocal axes of the conventional cell."]}, "run_times": {"this_calculation": ["revPBE+D3 single point, 3 runs (10 atoms): from 7 s (3×3×3 k-mesh, spin-polarised) to 8 s (128 k-points) on 4 vCPUs (AMD EPYC), summing to 22 s.", "revPBE+D3 relaxation (10 atoms, 75 k-points, 4 steps): 9 s on 4 vCPUs (AMD EPYC).", "revPBE+D3 single point with band energies, 4 runs (10 atoms, 75 k-points): from 6 s (bands at 11 k-points) to 17 s (bands at 60 k-points) on 4 vCPUs (AMD EPYC), summing to 42 s.", "s-dftd3, D3 dispersion energies at several volumes (10 atoms): 1 s on 4 vCPUs (AMD EPYC).", "Together these used 4.9 vCPU-minutes."]}}